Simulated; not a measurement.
{"formula": "KLaUS4", "space_group": "Imma", "property": "band gap", "method": {"name": "HSE06, without phonons or spin–orbit coupling", "program": "dft", "known_error": "We have no test on such magnets, and in our tests on four magnetic dioxides of actinides HSE06 missed the measured gap by 0.3 eV on average."}, "notes": ["Whether the gap is direct is judged in the zone of the magnetic cell, which is twice as large as the crystal's primitive cell and folds its bands.", "HSE06 with spin–orbit coupling isn't set up here for magnets.", "Spin–orbit coupling, which is left out, splits a partly filled f shell, and may change this gap markedly.", "The remaining notes are on the crystal's structure and ground state.", "A partly filled 5f shell has several states in r²SCAN, and a calculation can end in one that is up to 0.1 eV per atom above the lowest, with another gap and another ranking of the magnetic orders.", "The ground state's moments on uranium are the spins alone, without the orbital moments that spin–orbit coupling brings. The real moments on uranium, and their order, may be quite different, or they may vanish.", "r²SCAN puts the filled 5f levels of uranium too high and the empty ones too low, so the real gap may be much wider than r²SCAN's.", "The ground state's two gaps alone don't show whether spin–orbit coupling has inverted the bands.", "r²SCAN+rVV10 can choose the wrong magnetic order, or give one to a crystal that really has none."], "values": {"band_gap_eV": 2.53, "gap_type": "indirect", "least_direct_gap_eV": 2.56, "band_gap_with_spin_orbit_eV": null}, "structure": {"cell": {"a": 8.386, "b": 8.705, "c": 12.036}, "sites": [["K", "4e", 0, 0.25, 0.6288], ["La", "4a", 0, 0, 0], ["U", "4c", 0.25, 0.25, 0.25], ["S", "8h", 0, 0.0459, 0.2396], ["S", "8i", 0.2232, 0.25, 0.0269]], "relaxed_in": "r²SCAN+rVV10", "starting_structure": "a calculated one from the Alexandria database"}, "ground_state": {"method": "r²SCAN+rVV10", "program": "dft", "energy_above_hull_meV_per_atom": 121, "band_gap_eV": 0.65, "band_gap_with_spin_orbit_eV": 0.25, "magnetic_order": "antiferromagnetic"}, "run_times": {"this_property": ["HSE06 single point with band energies, 2 runs (28 atoms, 15 k-points, bands at 5 k-points, spin-polarised): 44 to 71 min each on 32 vCPUs (Intel Xeon).", "PBEsol+U single point, 2 runs (28 atoms, 3 k-points, spin-polarised): 39 s to 3.6 min each on 4 vCPUs (Intel Xeon).", "PBEsol+U single point (28 atoms, 3 k-points, spin-polarised): 2.1 min on 16 vCPUs (Intel Xeon).", "PBEsol+U search for the lowest filling of the orbitals (28 atoms, 3 k-points, spin-polarised, light settings): 4.3 min on 4 vCPUs (Intel Xeon).", "Together these used 62 vCPU-hours."]}}